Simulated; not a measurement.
{"formula": "BaGdAuSe3", "space_group": "Cmcm", "property": "Mössbauer parameters", "of": {"nucleus": "197Au"}, "method": {"name": "r²SCAN+rVV10", "program": "dft", "known_error": "Those of linear gold(I) were 11 to 38% too small, and those of square-planar gold(III) up to 1.9 mm/s off, most of all where the measured one is near zero. These runs use the DFT code's usual PAW data, as the ground state did."}, "notes": ["The hyperfine field rests on the calculated magnetic order, leaves out its orbital and dipolar parts, which can be as large, and isn't given as a value. It has hardly been tested at this nucleus, and may be several times off.", "Spin–orbit coupling is left out, which can move the gradients at and beside Gd and Au. In our tests it moved some heavy elements' by next to nothing, and Bi's in Bi₂Se₃ by over half.", "The gradients are those of the magnetic state, whose order, uneven filling of the orbitals or slight distortion can give a site a gradient or an asymmetry that the structure's symmetry forbids.", "Where the asymmetry is near 1, the signs and Vzz's axis say little.", "The remaining notes are on the crystal's structure and ground state.", "The gap in r²SCAN+rVV10 is typically 20 to 30% too narrow, by our tests.", "r²SCAN+rVV10 can choose the wrong magnetic order, or give one to a crystal that really has none."], "structure": {"cell": {"a": 4.235, "b": 14.117, "c": 10.712}, "sites": [["Ba", "4c", 0, 0.2484, 0.25], ["Gd", "4a", 0, 0, 0], ["Au", "4c", 0, 0.5356, 0.25], ["Se", "4c", 0, 0.9208, 0.25], ["Se", "8f", 0, 0.3607, 0.5507]], "relaxed_in": "r²SCAN+rVV10", "starting_structure": "a measured one from the Crystallography Open Database"}, "values": {"sites": {"Au": {"isomer_shift_mm_per_s": null, "quadrupole_splitting_mm_per_s": -1.0, "Vzz_1e21_V_per_m2": -8.43, "asymmetry": 0.87, "Vzz_axis": "along c", "contact_hyperfine_field_T": null}}}, "ground_state": {"method": "r²SCAN+rVV10", "program": "dft", "energy_above_hull_meV_per_atom": 3, "magnetic_order": "antiferromagnetic"}, "notes_on_the_results": {"notes": ["The parameters are for atoms at rest. Velocities are for the γ ray of 77.3 keV. The splitting has the sign of eQVzz, for the ground level's tabulated quadrupole moment Q of +547 mb (Stone, IAEA, INDC(NDS)-0833, 2021).", "At Au the isomer shift comes out as −1.06 mm/s.", "At Au the calculation gives a contact hyperfine field of size 0.3 T.", "By Löwdin's projections in the DFT code, Au's d orbitals hold 9.72 electrons, and dxy + dx²−y² − (dxz + dyz)/2 − dz² is +0.02, with z along the axis of Vzz. These counts move charge from anions to cations, so they compare only between sites with like neighbours, and to about 0.03 electron. A positive imbalance makes Vzz more positive, but uneven p orbitals, which aren't counted, often outweigh it.", "The isomer shift is against a source in Pt, from the density at the nucleus by a straight line that is fitted to the measured shifts of 12 sites. It misses those by nearly a fifth of their range, so the shift isn't given as a value."]}, "run_times": {"this_property": ["r²SCAN+rVV10 single point with electric field gradients (24 atoms, 72 k-points, spin-polarised): 74 s on 16 vCPUs (Intel Xeon).", "r²SCAN+rVV10 single point (24 atoms, 72 k-points, spin-polarised): 3.4 min on 16 vCPUs (AMD EPYC).", "Together these used 73 vCPU-minutes."]}}